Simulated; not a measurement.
{"formula": "Ag4TeSe", "space_group": "C2/c", "property": "relaxed structure and formation energy", "method": {"name": "r²SCAN", "program": "dft", "known_error": "On compounds other than oxides and halides in our tests, it missed measured formation enthalpies by 0.06 eV per atom and volumes by 1.6% on average. Its competing phases and elements may have used any of our builds. Put on one zero, their energies agreed within 0.13 meV per atom in nine of ten, but about one magnetic run in fifty ended in another state."}, "notes": ["A learned potential took the relaxation's first steps, and DFT finished it. No distortion of lower symmetry was looked for, except any that an order of spins or orbitals brings, so the crystal may be unstable against one.", "The values with spin–orbit coupling rest on a further run, with no atom moved. All the others leave it out.", "The hull is built from a list of measured and predicted phases of these elements, in the same method. Most of those were relaxed by a learned potential and then loosely by DFT, which in a few left the potential's cell as it was.", "In our tests the cohesive energies of 22 transition metals missed by 0.4 eV per atom on average, and a compound carries its elements' errors in proportion.", "The states at the Fermi level are averaged over about 0.1 eV.", "A label such as Ag1 counts that element's sites, in the structure's order.", "The formation energy is relative to fcc Ag, trigonal Te and trigonal Se.", "r²SCAN puts Cu's and Ag's filled d levels too high, so such a compound's gap is typically 0.6 to 1.1 eV too narrow, and can close."], "structure": {"cell": {"a": 16.04, "b": 4.993, "c": 7.491, "beta": 117.15}, "sites": [["Ag", "8f", 0.0731, 0.2039, 0.6721], ["Ag", "8f", 0.1896, 0.274, 0.2836], ["Te", "4e", 0, 0.2913, 0.25], ["Se", "4c", 0.25, 0.25, 0]], "relaxed_in": "r²SCAN", "before_relaxation": {"source": "a calculated one from the Alexandria database", "space_group": "C2/c", "cell": {"a": 16.147, "b": 5.031, "c": 7.561, "beta": 117.47}, "sites": [["Ag", "8f", 0.0716, 0.1969, 0.669], ["Ag", "8f", 0.1899, 0.2786, 0.2824], ["Te", "4e", 0, 0.2993, 0.25], ["Se", "4c", 0.25, 0.25, 0]]}}, "values": {"formation_energy_eV_per_atom": -0.069, "energy_above_hull_meV_per_atom": 49, "cohesive_energy_eV_per_atom": 2.78, "band_gap_eV": 0.0, "states_at_fermi_level_per_eV_per_atom": 0.03, "unenhanced_sommerfeld_coefficient_mJ_per_K2_per_mol_of_atoms": 0.07, "density_g_per_cm3": 7.94, "volume_Å3_per_atom": 22.24, "magnetic_order": "none", "formation_energy_with_spin_orbit_eV_per_atom": -0.064, "band_gap_with_spin_orbit_eV": 0.0, "states_at_fermi_level_with_spin_orbit_per_eV_per_atom": 0.03, "dimensions_of_bonding": 3, "is_polar": false, "nearest_neighbours_Å": {"Ag–Se": 2.71, "Ag–Te": 2.86}, "neighbours": {"Ag1": "1 Se at 2.79 Å, 3 Te (1 at 2.86, 1 at 2.91 and 1 at 2.95 Å) and 4 Ag at 2.91 to 3.28 Å", "Ag2": "3 Se (1 at 2.71, 1 at 2.79 and 1 at 3.00 Å), 5 Ag at 2.91 to 3.34 Å and 1 Te at 2.94 Å", "Te": "8 Ag at 2.86 to 2.95 Å", "Se": "8 Ag (2 at 2.71, 4 at 2.79 and 2 at 3.00 Å)"}, "lowest_mixture_of_other_formulas": [{"formula": "Ag2Se", "space_group": "P2_12_12_1", "share_of_atoms": 0.5, "formation_energy_eV_per_atom": -0.132, "structure_is_from": "the Materials Project"}, {"formula": "Ag2Te", "space_group": "P2_1/c", "share_of_atoms": 0.5, "formation_energy_eV_per_atom": -0.103, "structure_is_from": "our own calculations"}], "energy_above_that_mixture_meV_per_atom": 49}, "notes_on_the_results": {"notes": ["Through its 3 Te and 1 Se, Ag1 shares edges with 5 Ag, and corners with 18 Ag (Ag–Se/Te–Ag 84 to 180°). Through its 1 Te and 3 Se, Ag2 shares edges with 5 Ag, and corners with 18 Ag (Ag–Se/Te–Ag 84 to 180°).", "Another structure of this formula, one from Alexandria in space group Amm2, lies 19 meV per atom below the crystal. That structure has a formation energy of −0.088 eV per atom and 22.8 Å³ per atom, and is listed with 6 atoms in its primitive cell. On its own mesh of k-points, that structure's gap is zero in r²SCAN.", "No lower state came from starting with parallel spins.", "It has no gap, as the valence and conduction bands overlap, by at least 0.21 eV.", "With spin–orbit coupling it has no gap, as the valence and conduction bands overlap by at least 0.16 eV. Without it there is none, as they overlap by at least 0.21 eV. The two overlaps come from different k-points, so a change in them needn't all be the coupling's."]}, "run_times": {"relaxation_and_ground_state": ["The learned potential PET-MAD, first guess at the structure, which DFT may not use (12 atoms): 9 s on 4 vCPUs (AMD EPYC).", "r²SCAN single point, 2 runs (12 atoms): 20 s (36 k-points, spin-polarised) and 25 s (135 k-points, light settings) on 4 vCPUs (Intel Xeon).", "r²SCAN single point, 3 runs (12 atoms): from 9 s (135 k-points, spin-polarised, light settings) to 15 s (320 k-points) on 16 vCPUs (AMD EPYC), summing to 34 s.", "r²SCAN relaxation (12 atoms, 160 k-points, 5 steps): 21 s on 16 vCPUs (Intel Xeon).", "r²SCAN single point with band energies, 3 runs (12 atoms, 192 k-points): from 12 s (bands at 35 k-points) to 24 s (bands at 241 k-points) on 16 vCPUs, summing to 50 s.", "r²SCAN single point with density of states (12 atoms, 72 k-points, 576-point k-mesh for the density of states): 13 s on 16 vCPUs (AMD EPYC).", "r²SCAN+SOC single point with density of states (12 atoms, 72 k-points, 576-point k-mesh for the density of states): 4.7 min on 16 vCPUs (AMD EPYC).", "r²SCAN+SOC single point with band energies (12 atoms, 72 k-points, bands at 14 k-points): 21 s on 16 vCPUs (AMD EPYC).", "Together these used 1.9 vCPU-hours."]}}